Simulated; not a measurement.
{"formula": "CsWF7", "space_group": "Pa-3", "property": "lattice thermal conductivity", "of": {"temperature_K": 300}, "method": {"name": "the phonons' Boltzmann equation with three-phonon, four-phonon and isotope scattering, and wave-like tunnelling between branches, on forces from r²SCAN", "program": "The DFT code, phono3py 4.13 and FourPhonon 1.3, with our own scripts for the force constants", "known_error": "In our tests near 300 K, some in PBEsol, crystals that were too anharmonic for this method or had imaginary modes came out at 0.3 to 4 times the measured value."}, "notes": ["The crystal is taken as perfectly ordered, and any mixing of its elements on one kind of site, as in a solid solution, would usually lower the conductivity, and greatly if their masses differ widely.", "An element's sites are numbered in the order in which the structure lists them.", "Wavevectors q are in the reciprocal axes of the conventional cell.", "The values leave out spin–orbit coupling.", "The remaining notes are on the crystal's structure and ground state.", "The gap of a halide in r²SCAN is typically 25 to 35% too narrow, by our tests."], "caution": "Some of these results are doubtful; see the notes after them.", "values": {"conductivity_W_per_m_K": null}, "structure": {"cell": {"a": 10.633}, "sites": [["Cs", "4a", 0, 0, 0], ["Cs", "4b", 0.5, 0.5, 0.5], ["W", "8c", 0.223, 0.223, 0.223], ["F", "8c", 0.3251, 0.3251, 0.3251], ["F", "24d", 0.0685, 0.1364, 0.2552], ["F", "24d", 0.1162, 0.1441, 0.7683]], "relaxed_in": "r²SCAN", "starting_structure": "a calculated one from the Materials Project"}, "ground_state": {"method": "r²SCAN", "program": "dft", "energy_above_hull_meV_per_atom": 0, "magnetic_order": "none"}, "notes_on_the_results": {"notes": ["The conductivity isn't settled, since at 300 K the calculated widths of its phonons are on average 42.2% of their frequencies, counting none as over 100%, and we trust this perturbation theory only up to 8%. Without four-phonon scattering, whose calculated rates are unsure once they are so high, the mean width would be 9.4%. The fitted force constants give no imaginary phonon.", "The solution itself came to 0.58 W/(m K), as a mean over directions. That and the figures below may be far off, and count as no values. In our tests, crystals that were too anharmonic mostly came out at 0.4 to 0.9 times their measured conductivities, but CuI at 4 times. The force constants were fitted to the forces in 20 randomly displaced supercells, with Born charges found by perturbation theory with r²SCAN.", "The heat capacity is 2.01 MJ/(m³ K). In displacements as large as classical thermal motion's, the cubic forces are 16% of the harmonic ones. The strongest bonds set that figure, which says little of a loosely held atom. Over all the modes, most of which carry little heat, the phonons' widths are on average 42.2% of their frequencies, and would be 9.4% without four-phonon scattering. Four-phonon collisions make 66% of the scattering of those that carry the heat.", "Half of the heat is carried by phonons below 16 cm⁻¹, and nine tenths below 335, in a spectrum that reaches 697 and whose widest gap runs from 104 to 275. Half is carried by free paths of over 1.1 nm, in modes that hold 0.46% of the heat capacity. Half is carried by phonons that are faster than 1.1 km/s, and half by those that live longer than 1.1 ps. These medians follow whichever modes still carry the heat, so more scattering can raise them.", "By frequency, in steps of 100 cm⁻¹ from zero, the shares of the heat are 86, 0, 0, 4, 0, 1 and 8%. By branch, counted from the lowest at each wavevector, the first 6 carry 26, 21, 21, 3, 1 and 2%, and the other 210 together 26%.", "These are the 8 modes with the largest shares of the heat on this mesh of 125 wavevectors, each with its number of equivalent wavevectors, its frequency, speed and lifetime, and their joint share: branch 3 at q = (1/5, 0, 0), ×6, 13 cm⁻¹, 2.0 km/s, 2.6 ps, 11.6%; branch 1 at q = (1/5, 0, 0), ×6, 8 cm⁻¹, 1.3 km/s, 4.5 ps, 8.3%; branch 2 at q = (1/5, 0, 0), ×6, 9 cm⁻¹, 1.4 km/s, 3.5 ps, 7.5%; branch 2 at q = (1/5, 1/5, 0), ×12, 12 cm⁻¹, 1.2 km/s, 1.5 ps, 4.6%; branch 3 at q = (1/5, 1/5, 0), ×12, 19 cm⁻¹, 1.9 km/s, 0.63 ps, 4.5%; branch 1 at q = (2/5, 1/5, 0), ×12, 14 cm⁻¹, 1.2 km/s, 1.8 ps, 4.1%; branch 1 at q = (2/5, 0, 1/5), ×12, 14 cm⁻¹, 1.2 km/s, 1.6 ps, 3.6%; branch 2 at q = (2/5, 1/5, 1/5), ×24, 17 cm⁻¹, 0.89 km/s, 1.1 ps, 2.6%. The modes nearest Γ also stand for the longer waves that the mesh misses, so their shares, and those of the lowest frequencies, depend on the mesh. The four-phonon rates are sampled at random, so the lifetime and share of a mode that is scattered mostly that way can be far off.", "It would be 13% higher without four-phonon scattering, the same with one isotope of each element, and the same by relaxation times. Tunnelling between modes gives 95% of it, or 0.55 W/(m K), which is left out of the shares of the heat above. In grains of 100 nm, whose walls scatter every phonon, it is 0.58 W/(m K), or 100% as much. That includes 0.55 W/(m K) of tunnelling, which was calculated again with the walls' scattering added to the modes' widths. Of the heat in those grains, tunnelling aside, half is carried below 17 cm⁻¹ and nine tenths below 350, and the lowest three branches carry 67%. Tunnelling isn't calculated again for the mean values without four-phonon scattering and with one isotope of each element, but is held at 0.55 W/(m K).", "By the fitted force constants, the lowest optical mode at Γ is 24 cm⁻¹, with 41% of its kinetic energy on W, 35% on F (16% on F3 and 12% on F2) and 24% on Cs (20% on Cs1); and the lowest mode of the waves that double the cell, at X, is 19 cm⁻¹, moving the atoms mostly across the wavevector, with 42% of its kinetic energy on W, 34% on F (16% on F3 and 11% on F2) and 23% on Cs (13% on Cs1). Under 40 cm⁻¹ the fit can be off by tens of cm⁻¹, and can hide a weak instability. A mode can be low because its atoms are heavy, so these shares needn't show which atom is held most loosely.", "At 300 K its phonons are strongly damped. Heat then also shifts their frequencies, which is left out, and can change the value by a third or more.", "A separate calculation of its harmonic spectrum, by frozen waves, found no imaginary mode at its own wavevectors."]}, "run_times": {"this_property": ["Drawing of randomly displaced supercells: 5 s on 4 vCPUs (AMD EPYC).", "r²SCAN single point, 24 runs: from 23 s (216 atoms, 2 k-points) to 2.9 min (360 atoms, 1 k-point) on 16 vCPUs, summing to 33 min.", "r²SCAN DFPT permittivity and Born charges with their ground state (72 atoms, 3×3×3 k-mesh, further k-points of its own for the field's response): 80 s on 16 vCPUs (Intel Xeon).", "phono3py and FourPhonon, phonon Boltzmann transport with three-phonon scattering and randomly sampled four-phonon processes, after a fit of force constants to given forces (72 atoms, 125 three-phonon q-points): 7.4 min on 32 vCPUs (AMD EPYC).", "Together these used 13 vCPU-hours."]}}